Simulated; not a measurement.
{"material": "amorphous SiO₂/largely crystalline HfO₂ with an oxide layer of 50% Ba and 50% Li", "family": "dipole layers between amorphous silica and largely crystalline hafnia", "design": {"dopant": "Li", "codopant": "Ba", "share": 50}, "added_cations_1e14_per_cm2": {"Ba": 3.63, "Li": 3.63}, "method": "Learned potentials made this structure. NEP89 quenched the two films, and PET-MAD relaxed them, and then, with every mass set to 25 u, melted the middle of the stack at 5000 K, held it at 3200 K for 4.5 ps, cooled it to 1400 K in 9 ps and then to 100 K, and relaxed it. r²SCAN at 500 eV (PAW, Γ point, dipole correction) then relaxed it for up to 12 steps, towards 0.12 eV/Å. Atoms tagged 0 stayed where the potentials put them, and those tagged 2 moved as one body. The undoped stacks' and crystalline oxides' values were calculated beforehand in the DFT code, with the same PAW files. A threshold shift is the vacuum step of a blank, which is the same stack with a layer of HfO₂, less this stack's.", "check_against_measurements": "This method missed its check: for six elements, differences between mean shifts were 0.32 V off, where 0.25 was allowed and predicting no change gives 0.44. That supports a large change's direction, and not its size. The other quantities are unchecked. No measured shift was compared for Ba. No measured shift was compared for Li.", "limits": "There is no silicon channel, gate metal or fixed charge, and the layer was put at the interface by hand. The potentials have no explicit long-range electrostatics. PET-MAD's energies favour large dipoles more than r²SCAN's do, so it probably exaggerates differences between layers. The slab's free faces can set its gap. The melt's height is fixed by an assumed volume for each oxide, which the added thickness mostly repeats.", "note": "This is one small glass. Its step scatters from glass to glass by 0.6 to 1.2 V, depending on the layer, so only the mean of many is a prediction. A state's shares are as the DFT code divides it among the atoms, and another division would give other shares.", "zero_of_the_shifts": "The blank only adds HfO₂ to HfO₂, which should shift nothing, yet its vacuum step lies 0.26 ± 0.05 V from that of the stack with no layer, for an unknown cause. So the zero of these shifts is unsure by about that much, and those from the blank were mostly more negative than the measured ones.", "threshold_shift_of_all_cells_V": {"mean": -1.158, "standard_error": 0.077, "cells": 126, "mean_from_the_stack_with_no_layer": -0.893}, "r2SCAN": {"vacuum_step_hafnia_less_silica_eV": -1.418, "slab_gap_eV": 3.876, "highest_filled_state_shares": {"O": 0.91, "Si": 0.01, "Hf": 0.03, "Li": 0.02, "Ba": 0.04}, "lowest_empty_state_shares": {"O": 0.4, "Si": 0.0, "Hf": 0.6, "Li": 0.0, "Ba": 0.0}, "threshold_shift_V": -0.102, "largest_force_left_eV_per_angstrom": 0.081, "dopants": {"Ba": {"effective_coordination_number": 5.2, "oxygen_bond_angstrom": 2.722, "share_of_its_oxygens_on_Si": 0.47, "share_of_its_oxygens_on_Hf": 0.59}, "Li": {"effective_coordination_number": 2.98, "oxygen_bond_angstrom": 1.871, "share_of_its_oxygens_on_Si": 0.42, "share_of_its_oxygens_on_Hf": 0.58}}, "Si_O_Si_bridges": 45, "oxygens_on_one_Si": 6, "O_O_bonds": 0}, "structure_from_the_learned_potentials": {"cell_angstrom": [10.5, 10.5, 29.0], "elements": "O Si O Si O O O Si O O Si Si O O Si Si O Si O Si O O O O O O Si O O Si Si O Si O O O O O O O O O Si O Si Si Si Si O O O O O O O O Si Si O O O O Si Si O O Si O O O O Si O O Hf O Hf O O O O O O O Hf Hf O Hf O O O O O O O O O O O Hf O Hf O O O Hf Hf O Hf O Hf O O O O Hf O O O O O Hf Hf Hf O Hf O Hf O O O O O Hf Hf O Hf Hf Hf O Hf O Hf O O O Li Li O Li Ba Ba O Ba O Ba Li O", "tags": "10011010111001110001011000111001110010000001100101111000100010110011111012112111111111122212211122222221211122212221212122211111222121122221112211111111111111", "positions_angstrom": [[7.934, 0.364, 10.358], [8.084, 5.656, 6.786], [2.458, 1.23, 7.982], [0.796, 10.29, 12.843], [4.132, 6.333, 10.171], [4.621, 7.228, 5.691], [2.332, 2.922, 10.066], [8.967, 0.831, 7.37], [3.634, 7.036, 12.647], [6.533, 8.843, 11.164], [2.132, 3.25, 11.644], [7.81, 8.662, 6.987], [7.625, 8.585, 8.62], [8.259, 6.367, 10.909], [3.004, 6.294, 11.369], [7.71, 9.28, 10.067], [8.011, 5.58, 8.414], [2.859, 3.557, 5.953], [8.404, 7.239, 6.459], [8.211, 6.073, 12.534], [5.014, 1.647, 7.428], [9.103, 7.254, 13.248], [1.227, 0.923, 13.855], [6.356, 9.006, 6.355], [0.539, 3.223, 8.15], [4.599, 8.04, 8.154], [7.159, 1.55, 11.084], [9.5, 4.257, 10.153], [6.787, 5.94, 13.215], [5.016, 5.669, 6.105], [3.93, 6.607, 8.58], [9.26, 8.907, 10.458], [1.207, 7.399, 9.368], [6.296, 0.798, 12.279], [9.648, 1.973, 6.421], [4.716, 5.544, 7.682], [0.499, 0.171, 11.246], [10.43, 6.488, 9.138], [6.643, 5.344, 6.021], [5.637, 10.237, 8.944], [2.336, 6.854, 8.338], [2.965, 3.714, 7.564], [6.07, 1.26, 8.575], [8.28, 2.532, 11.724], [3.315, 8.451, 13.44], [10.417, 3.417, 6.631], [4.815, 8.59, 6.625], [8.775, 8.654, 14.016], [9.85, 0.458, 8.664], [9.878, 9.702, 13.484], [7.244, 9.189, 13.682], [0.507, 3.074, 11.974], [1.737, 7.145, 10.872], [3.967, 4.629, 5.358], [7.546, 1.38, 7.928], [0.984, 8.976, 9.23], [6.173, 9.683, 12.552], [3.644, 0.997, 6.84], [3.87, 9.921, 6.41], [9.304, 4.615, 6.401], [3.179, 2.518, 12.545], [1.226, 3.705, 5.649], [9.06, 5.733, 9.637], [9.521, 3.607, 11.623], [8.76, 9.914, 6.582], [3.258, 1.998, 5.593], [10.379, 9.977, 9.893], [4.676, 9.346, 13.065], [6.178, 2.214, 9.967], [9.161, 4.728, 12.755], [1.985, 9.141, 12.819], [2.073, 2.758, 8.516], [1.538, 2.429, 19.925], [3.24, 9.115, 21.821], [1.386, 3.615, 17.97], [8.525, 7.864, 20.03], [1.487, 8.001, 22.106], [1.54, 7.54, 19.945], [10.457, 10.17, 17.83], [3.186, 2.411, 17.801], [5.468, 9.829, 16.446], [10.247, 2.36, 17.936], [4.906, 2.577, 19.958], [4.541, 1.626, 15.16], [3.193, 1.21, 19.509], [3.451, 6.45, 19.508], [5.151, 0.08, 19.443], [10.238, 0.088, 23.209], [8.486, 4.186, 23.635], [4.985, 4.185, 23.642], [8.232, 0.075, 19.089], [8.489, 1.38, 23.584], [1.49, 9.44, 23.633], [4.992, 7.815, 19.962], [2.977, 4.904, 18.382], [3.267, 7.754, 17.982], [10.237, 9.116, 21.82], [8.486, 9.438, 23.635], [4.987, 6.628, 23.585], [3.239, 5.335, 23.211], [10.234, 1.338, 21.624], [3.24, 0.085, 23.212], [1.484, 6.63, 23.578], [8.325, 5.528, 18.928], [1.483, 1.381, 23.581], [10.141, 1.074, 19.425], [10.057, 6.543, 19.471], [1.44, 10.393, 19.886], [6.738, 0.086, 23.211], [3.24, 3.866, 21.82], [8.486, 2.75, 22.109], [8.479, 2.473, 20.005], [6.734, 3.867, 21.822], [3.239, 1.339, 21.629], [4.988, 9.437, 23.638], [4.765, 3.85, 17.883], [6.732, 6.589, 21.629], [10.454, 7.65, 17.818], [6.735, 9.117, 21.819], [3.175, 8.036, 14.961], [10.237, 6.588, 21.625], [8.486, 8.001, 22.109], [6.736, 5.335, 23.213], [1.519, 9.016, 18.461], [5.318, 5.402, 19.132], [8.64, 9.256, 17.439], [8.129, 0.219, 16.32], [4.872, 9.124, 18.131], [1.49, 4.188, 23.635], [3.239, 6.589, 21.627], [4.991, 1.38, 23.587], [5.091, 4.707, 16.217], [8.489, 6.627, 23.579], [6.322, 1.22, 15.941], [6.867, 6.72, 19.479], [10.238, 3.864, 21.82], [4.987, 7.999, 22.11], [1.489, 2.75, 22.107], [10.238, 5.336, 23.208], [0.911, 4.236, 16.186], [6.74, 1.427, 19.515], [6.274, 2.299, 17.706], [4.986, 2.749, 22.112], [6.736, 1.341, 21.627], [6.792, 8.044, 17.918], [7.297, 2.372, 14.754], [3.076, 1.359, 13.889], [3.444, 0.978, 16.479], [0.371, 4.83, 19.141], [4.965, 8.921, 9.795], [0.851, 6.565, 15.41], [9.808, 2.137, 15.208], [8.867, 8.252, 15.58], [5.728, 7.098, 15.348], [2.496, 4.853, 11.811], [5.365, 3.59, 13.625], [9.121, 3.835, 18.871], [3.068, 10.276, 17.934]]}, "structure_after_r2SCAN": {"cell_angstrom": [10.5, 10.5, 29.0], "elements": "O Si O Si O O O Si O O Si Si O O Si Si O Si O Si O O O O O O Si O O Si Si O Si O O O O O O O O O Si O Si Si Si Si O O O O O O O O Si Si O O O O Si Si O O Si O O O O Si O O Hf O Hf O O O O O O O Hf Hf O Hf O O O O O O O O O O O Hf O Hf O O O Hf Hf O Hf O Hf O O O O Hf O O O O O Hf Hf Hf O Hf O Hf O O O O O Hf Hf O Hf Hf Hf O Hf O Hf O O O Li Li O Li Ba Ba O Ba O Ba Li O", "tags": "10011010111001110001011000111001110010000001100101111000100010110011111012112111111111122212211122222221211122212221212122211111222121122221112211111111111111", "positions_angstrom": [[7.945, 0.384, 10.348], [8.084, 5.656, 6.786], [2.458, 1.23, 7.982], [0.865, 10.355, 12.782], [4.136, 6.326, 10.164], [4.621, 7.228, 5.691], [2.309, 2.979, 10.058], [8.967, 0.831, 7.37], [3.667, 7.092, 12.61], [6.552, 8.863, 11.142], [2.149, 3.282, 11.642], [7.81, 8.662, 6.987], [7.625, 8.585, 8.62], [8.276, 6.403, 10.893], [3.016, 6.314, 11.367], [7.732, 9.301, 10.056], [8.011, 5.58, 8.414], [2.859, 3.557, 5.953], [8.404, 7.239, 6.459], [8.26, 6.144, 12.519], [5.014, 1.647, 7.428], [9.182, 7.319, 13.21], [1.321, 0.966, 13.809], [6.356, 9.006, 6.355], [0.539, 3.223, 8.15], [4.599, 8.04, 8.154], [7.185, 1.583, 11.066], [9.52, 4.278, 10.146], [6.839, 6.07, 13.204], [5.016, 5.669, 6.105], [3.93, 6.607, 8.58], [9.277, 8.935, 10.464], [1.206, 7.4, 9.367], [6.321, 0.837, 12.256], [9.648, 1.973, 6.421], [4.716, 5.544, 7.682], [0.536, 0.236, 11.197], [10.43, 6.488, 9.138], [6.643, 5.344, 6.021], [5.637, 10.237, 8.944], [2.336, 6.854, 8.338], [2.965, 3.714, 7.564], [6.07, 1.26, 8.575], [8.317, 2.555, 11.7], [3.348, 8.518, 13.379], [10.417, 3.417, 6.631], [4.815, 8.59, 6.625], [8.843, 8.738, 13.946], [9.85, 0.458, 8.664], [9.948, 9.774, 13.413], [7.314, 9.254, 13.613], [0.526, 3.123, 12.004], [1.732, 7.134, 10.871], [3.967, 4.629, 5.358], [7.546, 1.38, 7.928], [0.984, 8.976, 9.23], [6.213, 9.728, 12.511], [3.644, 0.997, 6.84], [3.87, 9.921, 6.41], [9.304, 4.615, 6.401], [3.236, 2.527, 12.466], [1.226, 3.705, 5.649], [9.063, 5.745, 9.631], [9.539, 3.647, 11.619], [8.76, 9.914, 6.582], [3.258, 1.998, 5.593], [10.397, 9.994, 9.886], [4.729, 9.383, 13.045], [6.195, 2.233, 9.949], [9.174, 4.779, 12.738], [2.042, 9.199, 12.709], [2.073, 2.758, 8.516], [1.623, 2.71, 19.767], [3.324, 9.394, 21.659], [1.476, 3.854, 17.798], [8.61, 8.143, 19.86], [1.572, 8.28, 21.944], [1.621, 7.814, 19.795], [10.52, 10.427, 17.705], [3.273, 2.654, 17.646], [5.521, 10.057, 16.296], [10.329, 2.609, 17.773], [4.987, 2.862, 19.804], [4.611, 1.838, 15.054], [3.274, 1.478, 19.357], [3.535, 6.718, 19.344], [5.236, 0.363, 19.285], [10.323, 0.367, 23.047], [8.571, 4.465, 23.473], [5.07, 4.464, 23.481], [8.296, 0.347, 18.945], [8.574, 1.659, 23.422], [1.574, 9.719, 23.471], [5.073, 8.087, 19.812], [3.053, 5.148, 18.256], [3.354, 8.008, 17.835], [10.322, 9.395, 21.658], [8.571, 9.717, 23.473], [5.072, 6.907, 23.424], [3.324, 5.614, 23.049], [10.319, 1.617, 21.462], [3.324, 0.364, 23.05], [1.569, 6.908, 23.416], [8.399, 5.808, 18.754], [1.568, 1.66, 23.42], [10.211, 1.344, 19.268], [10.141, 6.804, 19.314], [1.52, 10.666, 19.742], [6.822, 0.365, 23.049], [3.325, 4.145, 21.658], [8.57, 3.029, 21.947], [8.564, 2.76, 19.841], [6.818, 4.146, 21.66], [3.324, 1.618, 21.467], [5.073, 9.716, 23.476], [4.839, 4.095, 17.751], [6.817, 6.868, 21.467], [10.541, 7.912, 17.679], [6.82, 9.396, 21.657], [3.179, 8.143, 14.902], [10.322, 6.867, 21.463], [8.571, 8.28, 21.947], [6.821, 5.614, 23.051], [1.593, 9.286, 18.318], [5.399, 5.689, 18.943], [8.719, 9.471, 17.329], [8.187, 0.401, 16.182], [4.942, 9.392, 17.992], [1.575, 4.466, 23.473], [3.323, 6.868, 21.466], [5.076, 1.658, 23.426], [5.149, 4.916, 16.073], [8.574, 6.906, 23.417], [6.4, 1.45, 15.803], [6.949, 6.991, 19.327], [10.323, 4.143, 21.658], [5.072, 8.278, 21.948], [1.574, 3.029, 21.946], [10.323, 5.614, 23.046], [1.045, 4.392, 15.986], [6.83, 1.703, 19.36], [6.364, 2.557, 17.552], [5.071, 3.028, 21.95], [6.821, 1.62, 21.466], [6.865, 8.318, 17.78], [7.36, 2.576, 14.598], [3.17, 1.414, 13.822], [3.515, 1.209, 16.359], [0.431, 5.102, 18.913], [5.007, 8.902, 9.801], [0.879, 6.75, 15.306], [9.892, 2.291, 15.068], [8.929, 8.393, 15.517], [5.802, 7.287, 15.289], [2.531, 4.879, 11.849], [5.342, 3.791, 13.534], [9.197, 4.11, 18.66], [3.145, 10.536, 17.803]]}, "run_times": ["melt and quench of 2 cells with the learned potential PET-MAD, 64 runs (158 atoms): 1,966 to 4,964 s each on 4 vCPUs (AMD EPYC, Intel Xeon).", "r²SCAN relaxation, 126 runs (158 atoms): 101 to 1,729 s each on 16 vCPUs (AMD EPYC, Intel Xeon).", "HSE06 single point, 4 runs (158 atoms): 410 to 620 s each on 16 vCPUs (AMD EPYC)."]}